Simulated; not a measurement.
{"title": "The residual resistivity of RhSi (MnP type) with Rh on sites of Si, 6.0 for each 100 of all its sites, which is 12% of its Si sites", "composition, at.%": {"Si": 44.0, "Rh": 56.0}, "the perfect crystal": "RhSi (MnP type), Pnma (62)", "series": ["The residual resistivity of RhSi (MnP type) with Rh on sites of Si", "The residual resistivity of RhSi (MnP type) with defects, about 6 for each 100 of all the crystal's sites", "The residual resistivity of silicides with the other element on sites of Si, about 6 for each 100 of all the crystal's sites"], "method": "The Kubo–Greenwood formula, summed by our own script on the levels and velocities of plane-wave PAW DFT in VASP 6.6.1, in r²SCAN, PBEsol and LDA, all on structures that PBEsol relaxed at 400 eV on 2×2×2 k-points. Each method has one self-consistent run on each cell, on 8 other inequivalent k-points, at 400 eV, with a Gaussian smearing of 0.1 eV and the PBE PAW datasets Si and Rh. The runs have no spin, and no moments were tried. A periodic cell conducts perfectly by itself, so each one's conductivity, as a mean over directions, was summed with an added scattering rate η of 0.1 to 0.5 eV (a Lorentzian's half width), and fitted to 1/(ρ + aη) + cη. The result is the cells' mean ρ, and the extrapolation is our own. The atoms are at rest, so it leaves out phonons, as well as grain boundaries, surfaces, spin–orbit coupling and localisation beyond the cell.", "structures found by": "Three supercells of different shapes each had 100 Si and 100 Rh sites. In each, 12 random Si atoms were replaced by Rh. Each cell was shaken and relaxed on the learned potential PET-MAD, and PBEsol then relaxed its atoms and its cell. The disorder is frozen in, and wasn't annealed. We didn't calculate whether the crystal would hold so much, or would hold it in this form, so a real film may instead have other defects, clusters or a second phase.", "our tests": "We compared about 680 of our results with about 3 defects for each 100 sites, in PBEsol, with the dilute limit by another method and program, which they needn't match exactly. In hosts with ample carriers, about 530 defects with no spin gave a median of 0.99 times that limit, with four fifths between 0.78 and 1.22 times, and all between 0.3 and 2.5. Another 70 weak scatterers, whose limit is under 5 µΩ·cm, gave 0.8 to 2.3 times, and 34 that were run with spin 0.2 to 1.9. In semimetals and other hosts with few carriers, 46 gave 0.1 to 3.3 times. That leaves out the cases that we call unresolved and ten whose guests lay in another place, and no larger amount was compared. The functionals share these errors, so their spread is no bound on them.", "lab check": "This method narrowly passed its lab check on crystals. r²SCAN (or PBEsol, for three with moments) was off by a factor of 1.32 on average, where our limit for passing is 1.35, against the measured residual resistivities of 21 crystals with 2 to 26% of vacancies or solutes. It gave 0.6 to 1.3 times the measured value, but 3.5 times for one nitride whose perfect crystal is unstable. It put in the right order all ten pairs that differ only in amount, and whose measured values differ by over 20%. None had interstitials or exchanged atoms, and none was of NiAl, TiN, Ru, Mo, Rh or Ir.", "doubts": ["Some of these results are doubtful; see the notes after them."], "results": {"r²SCAN": {"the residual resistivity, in µΩ·cm": 251, "the same from each cell alone, µΩ·cm": [254, 248, 251], "the same from η of 0.2 to 0.6 eV, µΩ·cm": 252, "the same for the perfect crystal, which should give zero, µΩ·cm": 26.9, "states at the Fermi level, per eV and atom": 0.42, "the perfect crystal's states there": 0.26}, "PBEsol": {"the residual resistivity, in µΩ·cm": 244, "the same from each cell alone, µΩ·cm": [247, 241, 243], "the same from η of 0.2 to 0.6 eV, µΩ·cm": 244, "the same for the perfect crystal, which should give zero, µΩ·cm": 31.8, "states at the Fermi level, per eV and atom": 0.45, "the perfect crystal's states there": 0.28}, "LDA": {"the residual resistivity, in µΩ·cm": 241, "the same from each cell alone, µΩ·cm": [244, 239, 241], "the same from η of 0.2 to 0.6 eV, µΩ·cm": 242, "the same for the perfect crystal, which should give zero, µΩ·cm": 31.9, "states at the Fermi level, per eV and atom": 0.45, "the perfect crystal's states there": 0.29}}, "the methods' range, as % of their mean": 4, "the resistivity over the number of defects for each 100 of all the sites, µΩ·cm": {"r²SCAN": 42, "PBEsol": 41, "LDA": 40}, "each element's rough share of the states at the Fermi level within the atoms' spheres, in r²SCAN, %": {"Si": 7, "Rh": 93}, "the relaxed cells, in PBEsol": {"density, g/cm³": 8.57, "the perfect crystal's density, g/cm³": 8.05, "swelling over the perfect crystal with as many sites, % by volume (unsure by 0.5 points or more)": 0.3, "the largest principal strain of any cell against the perfect crystal, at equal volumes, % (unsure by up to 2 points)": 5.6, "rms move of the atoms from their sites, Å": 0.24, "shortest and typical distance from an atom of the first element to the nearest of the second, Å": {"Si–Si": [2.58, 2.66], "Si–Rh": [2.25, 2.37], "Rh–Rh": [2.43, 2.74]}}, "the first cell": {"vectors, Å": [[-5.673, 11.629, 0.156], [-11.278, -5.865, -6.701], [-5.629, -2.721, 13.185]], "atoms, Å": [["Si", -7.36, -2.1, -0.21], ["Si", -15.19, -3.65, 6.8], ["Si", -7.0, -1.14, -3.48], ["Si", -7.36, 0.88, -0.25], ["Si", -15.15, -0.82, 6.87], ["Si", -10.2, 0.81, -2.9], ["Si", -12.37, -0.74, 9.55], ["Si", -12.96, 0.64, 6.27], ["Si", -15.15, 2.25, 0.33], ["Si", -15.81, 0.71, 3.56], ["Si", -12.29, 2.09, 2.93], ["Si", -7.35, 3.76, -0.28], ["Si", -15.17, 2.08, 6.82], ["Si", -12.36, 2.33, 9.61], ["Si", -13.02, 3.58, 6.16], ["Si", -15.11, 5.2, 0.55], ["Si", -15.83, 3.6, 3.57], ["Si", -12.33, 5.17, 2.96], ["Si", -7.46, 6.9, -0.23], ["Si", -15.29, 4.85, 6.77], ["Si", -10.2, 6.55, -2.84], ["Si", -13.12, 6.48, 6.21], ["Si", -9.51, -3.44, 0.36], ["Si", -10.22, -5.0, 3.53], ["Si", -12.4, 8.09, 3.16], ["Si", -7.33, 9.48, -0.03], ["Si", -9.59, -3.77, 6.88], ["Si", -12.73, 7.36, 9.96], ["Si", -7.43, -2.24, 6.34], ["Si", -9.55, -0.59, 0.43], ["Si", -10.3, -1.97, 3.69], ["Si", -6.76, -0.58, 3.07], ["Si", -1.86, 0.89, -0.3], ["Si", -9.44, -0.81, 7.27], ["Si", -10.27, -2.15, 10.31], ["Si", -6.71, -0.82, 9.39], ["Si", -7.44, 0.77, 6.34], ["Si", -9.52, 2.36, 0.3], ["Si", -10.12, 0.64, 3.69], ["Si", -6.72, 2.32, 3.03], ["Si", -7.37, 0.77, 12.65], ["Si", -9.52, 2.24, 6.93], ["Si", -10.21, 0.95, 10.26], ["Si", -6.72, 2.29, 9.57], ["Si", -7.42, 3.72, 6.29], ["Si", -9.49, 5.35, 0.48], ["Si", -10.23, 3.65, 3.65], ["Si", -6.75, 5.27, 3.04], ["Si", -18.68, -1.94, 6.26], ["Si", -9.56, 5.15, 6.92], ["Si", -10.15, 4.01, 10.3], ["Si", -17.97, -0.7, 2.89], ["Si", -7.4, 6.63, 6.34], ["Si", -10.22, 6.68, 3.7], ["Si", -6.72, 8.23, 3.15], ["Si", -9.58, 7.99, 7.01], ["Si", -17.97, 2.18, 2.91], ["Si", -18.71, 3.72, -0.29], ["Si", -3.9, -0.64, 0.56], ["Si", -4.6, -2.06, 3.74], ["Si", -3.93, -0.67, 6.97], ["Si", -10.29, 9.32, 10.3], ["Si", -18.0, 5.09, 2.88], ["Si", -13.02, -4.98, -0.38], ["Si", -4.6, 0.85, 3.7], ["Si", -13.05, -5.24, 5.95], ["Si", -15.19, -3.58, 0.27], ["Si", -15.86, -5.06, 3.46], ["Si", -12.36, -3.46, 2.93], ["Si", -13.06, -2.07, -0.34], ["Si", -3.88, 5.08, 0.45], ["Si", -4.66, 3.76, 3.76], ["Si", -12.41, -1.0, -3.59], ["Si", -12.98, -2.22, 6.3], ["Si", -15.17, -0.66, 0.28], ["Si", -15.85, -2.14, 3.51], ["Si", -13.02, 0.82, -0.4], ["Si", -15.13, 2.31, -6.11], ["Si", -15.85, 0.86, -2.97], ["Si", -12.25, 2.31, -3.63], ["Si", -13.0, 3.72, -0.25], ["Si", -20.71, 2.36, 7.06], ["Si", -15.99, 3.94, -2.79], ["Si", -12.49, 4.97, -3.35], ["Si", -13.02, 6.74, -0.23], ["Si", -15.14, -6.65, 6.59], ["Si", -10.25, -4.84, -2.83], ["Si", -12.31, 7.91, -3.58], ["Rh", -10.21, -1.57, -3.44], ["Rh", -14.01, -5.23, 8.18], ["Rh", -8.49, -0.58, -1.73], ["Rh", -11.28, -2.37, -5.73], ["Rh", -5.67, -0.66, -1.02], ["Rh", -14.09, -2.3, 8.55], ["Rh", -8.51, 2.34, -1.93], ["Rh", -16.89, -2.2, 7.97], ["Rh", -5.73, 2.21, -1.43], ["Rh", -14.09, 0.79, 1.85], ["Rh", -14.06, 2.08, 4.57], ["Rh", -16.9, 0.75, 1.29], ["Rh", -11.27, 2.09, 5.23], ["Rh", -10.35, 4.16, -3.25], ["Rh", -14.0, 0.63, 8.41], ["Rh", -8.39, 5.32, -1.76], ["Rh", -16.81, 0.61, 7.61], ["Rh", -5.61, 5.16, -1.29], ["Rh", -14.03, 3.65, 2.01], ["Rh", -14.12, 5.06, 4.58], ["Rh", -16.89, 3.6, 1.35], ["Rh", -11.31, 5.12, 5.18], ["Rh", -12.2, 4.88, 9.77], ["Rh", -14.08, 3.48, 8.39], ["Rh", -14.33, 5.45, 10.98], ["Rh", -16.82, 3.44, 8.21], ["Rh", -11.2, 5.39, 12.22], ["Rh", -14.1, 6.7, 2.09], ["Rh", -8.52, -3.59, 4.6], ["Rh", -11.25, -4.93, 1.34], ["Rh", -11.36, 8.05, 5.38], ["Rh", -10.41, -4.44, 9.79], ["Rh", -14.15, 6.23, 8.34], ["Rh", -8.54, -3.47, 11.53], ["Rh", -11.29, -5.4, 7.49], ["Rh", -11.33, 8.21, 12.21], ["Rh", -8.49, -2.03, 2.04], ["Rh", -8.44, -0.72, 4.77], ["Rh", -11.29, -2.04, 1.33], ["Rh", -5.7, -0.65, 5.33], ["Rh", -8.42, -2.57, 8.63], ["Rh", -8.48, -0.69, 10.86], ["Rh", -11.26, -2.39, 8.07], ["Rh", -16.95, -6.55, 4.95], ["Rh", -8.44, 0.88, 2.01], ["Rh", -8.49, 2.22, 4.68], ["Rh", -11.23, 0.94, 1.14], ["Rh", -5.71, 2.26, 5.34], ["Rh", -8.44, 0.92, 8.58], ["Rh", -8.47, 2.35, 11.29], ["Rh", -11.22, 0.81, 8.06], ["Rh", -16.95, -3.6, 5.06], ["Rh", -8.47, 3.76, 2.0], ["Rh", -8.5, 5.18, 4.69], ["Rh", -11.24, 3.74, 1.42], ["Rh", -5.69, 5.23, 5.33], ["Rh", -8.45, 3.78, 8.57], ["Rh", -8.42, 5.27, 11.17], ["Rh", -11.25, 3.61, 7.71], ["Rh", -16.94, -0.73, 5.11], ["Rh", -9.36, 8.51, 0.24], ["Rh", -8.44, 6.74, 2.12], ["Rh", -8.51, 8.09, 4.8], ["Rh", -11.26, 6.73, 1.49], ["Rh", -16.96, 2.29, -1.31], ["Rh", -18.96, 0.9, 6.41], ["Rh", -10.48, 6.85, 10.14], ["Rh", -8.41, 6.61, 8.55], ["Rh", -19.69, 2.28, 4.45], ["Rh", -11.34, 6.43, 7.73], ["Rh", -16.92, 2.19, 5.1], ["Rh", -12.12, -6.22, -3.5], ["Rh", -8.45, 9.7, 2.42], ["Rh", -2.92, -0.56, 4.75], ["Rh", -5.67, -2.03, 1.54], ["Rh", -16.91, 5.21, -0.91], ["Rh", -18.84, 3.72, 6.5], ["Rh", -19.76, 3.61, 1.92], ["Rh", -14.15, -6.51, 4.27], ["Rh", -5.62, -2.31, 7.91], ["Rh", -16.96, 5.05, 5.07], ["Rh", -3.68, 2.52, 0.12], ["Rh", -12.1, -3.59, -3.63], ["Rh", -2.85, 0.93, 2.04], ["Rh", -14.19, -3.56, -1.94], ["Rh", -5.64, 0.83, 1.49], ["Rh", -11.29, -3.44, -1.14], ["Rh", -14.08, -5.03, 1.83], ["Rh", -14.13, -3.58, 4.55], ["Rh", -5.65, 0.8, 7.95], ["Rh", -11.32, -3.61, 5.18], ["Rh", -14.21, -2.14, -4.46], ["Rh", -14.16, -0.66, -1.97], ["Rh", -5.69, 3.83, 1.49], ["Rh", -11.33, -0.62, -1.2], ["Rh", -12.09, -0.43, 3.24], ["Rh", -14.1, -2.14, 1.87], ["Rh", -14.18, -0.78, 4.71], ["Rh", -16.92, -2.12, 1.24], ["Rh", -11.16, -0.81, 5.72], ["Rh", -14.04, 0.74, -4.64], ["Rh", -14.14, 2.28, -1.87], ["Rh", -5.61, 6.72, 1.51], ["Rh", -11.29, 2.34, -1.37], ["Rh", -14.2, 3.63, -4.25], ["Rh", -14.16, 5.21, -1.69], ["Rh", -5.63, 9.58, 1.53], ["Rh", -11.31, 5.27, -1.01], ["Rh", -14.16, 6.48, -4.17], ["Rh", -8.5, -3.36, -1.94], ["Rh", -11.27, -5.08, -5.57], ["Rh", -11.4, 8.13, -1.39]]}, "notes_on_the_results": {"doubts": ["The perfect crystal should give zero, but gives 27 µΩ·cm in r²SCAN, 32 µΩ·cm in PBEsol and 32 µΩ·cm in LDA, as the fit can take low transitions between a crystal's own bands for scattering. But these cells' spectrum in PBEsol is flat on average up to 0.3 eV, and each method's value is within 10% of what its lowest 0.05 eV gives with no fit, so the fit probably doesn't err so here.", "The perfect crystal has few or slow carriers, which so few k-points sample poorly, so with few or weak defects the value may be off severalfold.", "In the relaxation up to 6 of a cell's atoms on sites moved by over 0.6 Å, so many of its defects may have changed their form, and the name says only how they began.", "A cell changed its shape by 6%, which a film's surroundings might not allow."]}, "run_times": ["relaxations with the learned potential PET-MAD, and not DFT, 4 runs (200 atoms): 24 to 60 s each on 4 vCPUs (Intel Xeon).", "PBEsol relaxation, in VASP, 5 runs (200 atoms): 1,104 to 5,596 s each on 32 vCPUs (AMD EPYC, Intel Xeon).", "r²SCAN single point with optical matrix elements, in VASP, 6 runs (200 atoms): 1,487 to 2,735 s each on 32 vCPUs (AMD EPYC, Intel Xeon).", "PBEsol single point with optical matrix elements, in VASP, 6 runs (200 atoms): 848 to 3,383 s each on 32 vCPUs (AMD EPYC, Intel Xeon).", "LDA single point with optical matrix elements, in VASP, 6 runs (200 atoms): 1,358 to 2,902 s each on 32 vCPUs (AMD EPYC, Intel Xeon)."]}